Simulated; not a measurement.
{"formula": "Cu14InGa", "space_group": "P4/mmm", "property": "optical response and colour of a metal", "method": {"name": "r²SCAN", "program": "dft", "known_error": "In our tests on 21 metals, its reflectance near 633 nm missed the measured one by 4 percentage points in the median, but by 19 to 28 in copper, TiN and AuAl₂, and in an earlier test by 38 in VN."}, "notes": ["The spectrum is that of independent particles, without local fields or spin–orbit coupling. The free electrons' damping isn't calculated, but taken as 0.1 eV. The transitions between bands are smeared by 0.1 eV, and their lifetimes, which would smooth peaks and dips, are left out.", "A reflectance is a flat surface's at normal incidence, and the colour is that of its mirror reflection in daylight. They and ε are means over polarisations. The film is free-standing and has that mean ε, and the sunlight is AM1.5G. The sphere is far smaller than the wavelength, and a value for a range is a mean over photon energy.", "r²SCAN puts the filled d bands of Cu too high, so any transitions from them begin too low, in a true metal by some tenths of an eV.", "The lowest plasmon is taken as the first energy at which ε₁ rises through zero with an ε₂ under 2, or under 5 if that zero is sharp. The strongest peak of energy loss can lie far higher. Over 8 eV ε₁ often grazes zero, so the plasmon can be many eV wide, and another zero could have counted. Its energy hasn't been tested against measurement."], "structure": {"cell": {"a": 5.233, "c": 7.144}, "sites": [["Cu", "1a", 0, 0, 0], ["Cu", "1c", 0.5, 0.5, 0], ["Cu", "2e", 0, 0.5, 0.5], ["Cu", "2f", 0, 0.5, 0], ["Cu", "8r", 0.2548, 0.2548, 0.2387], ["In", "1b", 0, 0, 0.5], ["Ga", "1d", 0.5, 0.5, 0.5]], "relaxed_in": "r²SCAN", "starting_structure": "a calculated one from the Alexandria database"}, "values": {"unscreened_plasma_energy_of_free_electrons_eV": 7.82, "least_unscreened_plasma_energy_over_polarisations_eV": 7.75, "polarisation_of_plasmon_and_onset": "none, as they are those of the mean ε", "lowest_plasmon_eV": 10.99, "interband_onset_eV": null, "reflectance_percent": {"450 nm": 49, "550 nm": 69, "633 nm": 83, "650 nm": 86}, "permittivity_at_633_nm": {"ε1": -13, "ε2": 5.1}, "interband_ε2": {"0.5 eV": 84, "0.75 eV": 30, "1 eV": 14, "1.25 eV": 7.0, "1.5 eV": 4.1, "2 eV": 4.8, "3 eV": 8.8, "5 eV": 6.6}, "plasmonic_quality_−ε1/ε2_at_633_nm": 2.5, "colour_CIELAB": {"L*": 87, "a*": 3, "b*": 17, "C*": 17}, "sunlight_absorbed_by_an_opaque_piece_percent": 19, "daylight_through_a_10_nm_film_percent": 45, "width_of_hyperbolic_range_eV": 0.0, "absorption_of_a_small_sphere_in_water_um2_per_um3": {"400 to 700 nm": 27, "700 to 1350 nm": 0.95}, "mean_interband_ε2_from_800_to_2500_nm": 22}, "ground_state": {"method": "r²SCAN", "program": "dft", "energy_above_hull_meV_per_atom": 29, "magnetic_order": "none"}, "notes_on_the_results": {"notes": ["The free electrons' plasma energy is 7.82 eV (7.9 across c and 7.8 along c). With the transitions between bands, the lowest plasmon lies at 10.99 eV, where the mean ε₁ rises through zero and ε₂, with the free electrons' part, is 1.7.", "Up to 8 eV, the mean ε₂ of the transitions between bands has a local peak of 9.0 at 3.0 eV. It is already over 1 at 0.3 eV, the lowest energy that is looked at, so no onset is given. A clear window, in which it stays under 1 just above the plasmon, is looked for only where the plasmon lies under 5 eV.", "The absorption of a small sphere of it in water has no strong, clear peak between 0.5 and 5 eV, but rises to 73 μm² per μm³ by 5 eV. The sphere's plasmon needs ε₁ near −3.5 and a small ε₂."]}, "run_times": {"this_property": ["r²SCAN single point with independent-particle optics (16 atoms, 294 k-points, 147-point k-mesh for the optics, 212 bands, k·p interpolation between the k-points): 3.3 min on 4 vCPUs (Intel Xeon)."]}}